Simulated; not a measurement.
{"formula": "Ba2CdGe2O7", "space_group": "P-42_1m", "property": "Bader charges", "method": {"name": "r²SCAN, with Bader's analysis of the density", "program": "our DFT code", "known_error": "In our tests on over 100 crystals, our DFT code's and VASP's mean charges of an element differed by 0.01 e in the median, and by about 0.3 e at most, in perchlorates, where our DFT code's match a calculation with all the electrons."}, "notes": ["Sites are numbered by element in the order of the structure's list, and are given only where an element's atoms differ by 0.05 e or more.", "A Bader charge is not an oxidation state: in a salt it's usually smaller, and in an alloy it also counts how the atoms share the space.", "Our own script averages the atoms' charges, and gives any maximum of the density on a bond between two like atoms of a non-metal or metalloid to those atoms.", "The remaining notes are on the crystal's structure and ground state.", "The gap in r²SCAN is typically 20 to 30% too narrow, by our tests."], "values": {"mean_charges_e": {"Ba": 1.66, "Cd": 1.28, "Ge": 2.39, "O": -1.34}, "charges_of_unlike_sites_e": {"O1": -1.38, "O2": -1.35, "O3": -1.33}, "mean_basin_volumes_Å3": {"Ba": 25.5, "Cd": 17.9, "Ge": 8.6, "O": 17.2}}, "structure": {"cell": {"a": 8.661, "c": 5.537}, "sites": [["Ba", "4e", 0.1656, 0.6656, 0.4935], ["Cd", "2a", 0, 0, 0], ["Ge", "4e", 0.3626, 0.8626, 0.0531], ["O", "2c", 0, 0.5, 0.8338], ["O", "4e", 0.3601, 0.8601, 0.7419], ["O", "8f", 0.0773, 0.1963, 0.7904]], "relaxed_in": "r²SCAN", "starting_structure": "a calculated one from the Materials Project"}, "ground_state": {"method": "r²SCAN", "program": "our DFT code", "energy_above_hull_meV_per_atom": 0, "magnetic_order": "none"}, "run_times": {"this_property": ["Our DFT code, r²SCAN single point with Bader charges (24 atoms, 90 k-points): 48 s on 4 vCPUs (Intel Xeon)."]}}